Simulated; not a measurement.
{"formula": "GeAt4O12", "space_group": "P-1", "property": "point defect", "of": {"defect": "O vacancy", "site": ["O", "2i", 0.1593, 0.2391, 0.8773]}, "method": {"name": "HSE06 supercell at one k-point, with the atoms held where r²SCAN left them after a search in PBEsol, and corrected for its size", "program": "VASP 6.6.1, with our DFT code for the band gap and the permittivities, and pydefect 0.10.1 for the correction", "known_error": "Seven anion vacancies' levels were 0.5 eV from measured ones on average."}, "notes": ["The remaining notes are on the crystal's structure and ground state.", "Nearly all the compounds of At from which the hull is built are copies of like elements' compounds, so a missing competing phase is likelier than usual.", "Spin–orbit coupling, left out unless a result names it, is strong in At. In our r²SCAN tests it raised four astatides' formation energies by 0.2 eV per At atom, lowered KAtF₄'s by as much, and narrowed the astatides' gaps by up to 0.9 eV.", "The gap in r²SCAN is typically 20 to 30% too narrow, by our tests.", "With spin–orbit coupling a gap in r²SCAN is usually too narrow, so it needn't be nearer the real one than the gap without."], "caution": "Some of these results are doubtful; see the notes after them.", "values": {"host_band_gap_eV": 3.3, "stable_charges": [2, 0], "further_charges_may_be_stable": true, "transition_levels": [{"charges": "+2/0", "above_valence_band_eV": 1.24, "below_conduction_band_eV": 2.06}]}, "structure": {"cell": {"a": 5.065, "b": 6.019, "c": 8.132, "alpha": 88.39, "beta": 87.1, "gamma": 89.83}, "sites": [["Ge", "1a", 0, 0, 0], ["At", "2i", 0.0113, 0.7181, 0.3345], ["At", "2i", 0.4894, 0.7794, 0.728], ["O", "2i", 0.1593, 0.2391, 0.8773], ["O", "2i", 0.1894, 0.0426, 0.1934], ["O", "2i", 0.179, 0.5712, 0.6087], ["O", "2i", 0.2694, 0.1092, 0.5484], ["O", "2i", 0.2723, 0.8001, 0.9319], ["O", "2i", 0.3437, 0.4954, 0.2167]], "relaxed_in": "r²SCAN", "starting_structure": "a guess, made by putting other elements into another crystal's structure, with its cell estimated from like compounds, by learned potentials and a fit to DFT's volumes"}, "ground_state": {"method": "r²SCAN", "program": "our DFT code", "energy_above_hull_meV_per_atom": 58, "magnetic_order": "none"}, "notes_on_the_results": {"notes": ["Charges from +2 to 0 were calculated, in a supercell of 68 atoms whose images lie 10.1 Å apart. There, at one mean-value k-point, away from Γ, VASP relaxed nine defect structures with PBEsol, and then, with r²SCAN, the best at each charge that the defect held. A relaxation stops, often at its first step in the second functional, once it is predicted to gain under 4 meV more in the first or 8 meV in the second, and that gain is counted. One that runs out of steps may have up to 50 meV left. The size correction (after Kumagai and Oba) uses a static permittivity of 14 to 34 by axis. Of three sites it is on the one that is lowest at a charge of +2, by 0.23 and 0.45 eV in PBEsol. Its other charges were started only there, and on another site its levels may differ. Of the six sites that O has, only three were calculated.", "VASP then ran HSE06 on three of the defect's structures and on the perfect cell, with the atoms held. Those are the states that were stable in r²SCAN or might become so, and the hybrid hasn't tested any other charge. The valence-band top is the perfect cell's highest level, moved by r²SCAN's step from its k-point to the true top, and the gap of 3.3 eV is HSE06's by our DFT code. These values leave out spin–orbit coupling, which narrows the ground state's gap by 0.44 eV.", "As the Fermi level rises through the gap, the defect's charge goes from +2 to 0. (+2/0) lies 1.24 eV above the valence-band top and 2.06 eV below the conduction-band bottom. It takes more than one electron at once (negative U), and there the charge +1 lies 0.20 eV higher. No negative state was found to be stable in the gap.", "Counting from the valence-band top, the study from r²SCAN's energies, in the same gap, has (+2/0) at 1.27 eV.", "At a charge of +2, its nearest Ge (at first 1.89 Å away) moves about 0.25 Å outwards, and its nearest At (at first 1.98 Å away) moves about 0.05 Å outwards. At a charge of 0, its nearest Ge (at first 1.89 Å away) moves about 0.3 Å outwards, and its nearest At (at first 1.98 Å away) moves about 0.25 Å inwards.", "At a charge of +2, HSE06 leaves a force of 1.2 eV/Å, net of any in the perfect cell, on an atom, so that state might gain up to some tenths of an eV by relaxing.", "No run was made at a negative charge, since the search stops where PBEsol shows no level of the defect's own for more electrons, so such a state isn't ruled out.", "HSE06 often makes so wide a gap too narrow, by a few tenths of an eV or, in the widest, by over 2 eV, so levels may lie further from one edge or both than is given, and one just inside the true gap may be missed."]}, "run_times": {"this_property": ["Our DFT code, r²SCAN single point (17 atoms, 40 k-points): 19 s on 4 vCPUs (Intel Xeon).", "Our DFT code, HSE06 single point with band energies (17 atoms, 40 k-points, bands at 2 k-points): 2.3 min on 16 vCPUs (Intel Xeon).", "Our DFT code, r²SCAN single point with band energies (17 atoms, 80 k-points, bands at 4 k-points): 17 s on 16 vCPUs (Intel Xeon).", "Our DFT code, r²SCAN DFPT Γ-point phonons, permittivity and Born charges with their ground state (17 atoms, 72 k-points, 384-point k-mesh for the field's response in a reduced basis): 45 min on 16 vCPUs (Intel Xeon).", "pydefect, finite-size charge corrections, 10 runs: 2 to 3 s each on 4 vCPUs (Intel Xeon), summing to 22 s.", "Its runs, timed or not, include those on the perfect crystal, and the semilocal search for the defect's structures."]}}